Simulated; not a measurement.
{"formula": "LiNbO3", "space_group": "P4mm", "property": "effective masses", "method": {"name": "r²SCAN without spin–orbit coupling or phonons, as the bare bands' conductivity masses, averaged over each edge's carriers at 300 K", "program": "The DFT code and BoltzTraP2 26.3.1", "known_error": "In our tests against HSE06 with spin–orbit coupling, r²SCAN's mean masses were 8% off for the electrons of 12 semiconductors and 13% off for the holes of nine, which were mostly too light."}, "notes": ["A carrier's mass is the harmonic mean over directions.", "The distance to the next band is the least at one k-point, among the states within 0.1 eV of the edge.", "Values are capped at 50 mₑ. A heavier mass is only rough, and the interpolation's noise can make it far too light.", "The remaining notes are on the crystal's structure and ground state.", "The gap in r²SCAN is typically 20 to 30% too narrow, by our tests."], "values": {"electron_mass_mₑ": 0.55, "electron_masses_by_direction_mₑ": {"in the ab plane": 0.37, "along c": "over 50"}, "electron_density_of_states_mass_mₑ": 1.6, "effective_density_of_conduction_states_at_300_K_per_cm3": 4.9e+19, "conduction_bottom_at": "Γ", "distance_to_the_next_conduction_band_eV": 1.98, "hole_mass_mₑ": 1.7, "hole_masses_by_direction_mₑ": {"in the ab plane": 2.7, "along c": 1.0}, "hole_density_of_states_mass_mₑ": 8.1, "effective_density_of_valence_states_at_300_K_per_cm3": 5.8e+20, "valence_top_at": "R", "distance_to_the_next_valence_band_eV": 0.0}, "structure": {"cell": {"a": 3.896, "c": 4.136}, "sites": [["Li", "1a", 0, 0, 0], ["Nb", "1b", 0.5, 0.5, 0.2697], ["O", "1b", 0.5, 0.5, 0.6995], ["O", "2c", 0.5, 0, 0.1786]], "relaxed_in": "r²SCAN", "starting_structure": "a calculated one from the Open Quantum Materials Database"}, "ground_state": {"method": "r²SCAN", "program": "dft", "energy_above_hull_meV_per_atom": 86, "magnetic_order": "none"}, "notes_on_the_results": {"notes": ["Electrons, whose edge lies at Γ: 0.37 mₑ in the ab plane and 60 along c, with a harmonic mean of 0.55. Their density-of-states mass, with all bands and valleys, is 1.57 mₑ. At the edge's own wavevector, the next band lies 2.20 eV higher. Among the states within 0.1 eV of the edge, that vertical distance falls to about 1.98 eV.", "The remaining notes are on the crystal's structure and ground state.", "The crystal lies 86 meV per atom above another structure of this formula, a measured one (COD 2101175) in space group R3c."]}, "run_times": {"this_property": ["r²SCAN single point with band energies, 6 runs (5 atoms, 128 k-points): from 6 s (bands at 90 k-points) to 18 s (bands at 320 k-points) on 4 vCPUs (Intel Xeon), summing to 71 s.", "BoltzTraP2, band interpolation and Boltzmann transport (5 atoms, 4 bands, 661 irreducible k-points): 64 s on 4 vCPUs (AMD EPYC).", "Together these used 9.0 vCPU-minutes."]}}